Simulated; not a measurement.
{"what": "The passage of one Rh atom through monolayer 1H-MoS₂ with one S vacancy in the upper face.", "series": ["Metals through monolayer 1H-MoS₂ with one S vacancy in the upper face (the metal changes)", "Rh through monolayer 1H-MoS₂ with one S vacancy in the upper face, under biaxial tension (the strain changes)", "Rh through openings in monolayer 1H-MoS₂ (the opening changes)", "Rh through sheets with one chalcogen vacancy in the upper face (the sheet changes)"], "method": "Plane-wave PAW DFT in our DFT code, with a smooth cutoff about 450 eV, Gaussian smearing of 0.01 eV, a dipole correction and a search for lower electronic states at each minimum and top. Structures, and every value that names no other method, are from r²SCAN+rVV10 on Γ alone, at its own lattice constant. The values of HSE06+rVV10, rev-vdW-DF2, RPBE are single points at those structures, and not their own minima or saddles. HSE06's rVV10 has our DFT code's own fitted damping. RPBE has no dispersion. Each value under energies includes the change that r²SCAN+rVV10 gave on a Γ-centred 3×3 k-mesh. The periodic cell is neutral, with one guest, and the sheet free-standing, with no substrate, metal film or field. Energies are static, with no zero-point or thermal terms, and with collinear spin and no spin–orbit coupling.", "search": "The learned potential PET-MAD-S 1.6 proposed the structures: it dropped the atom on up to ten spots of each face (or of one, where they're alike) and put it at 16 random places in the sheet, all within 2.4 Å of the defect's middle, and relaxed 14 ways through, of which 2 had their minima relaxed in DFT. The minima and tops given here were then relaxed in r²SCAN+rVV10, with every atom free and the cell fixed, the tops by a climbing elastic band. The atom was also dropped into the widest channel in r²SCAN+rVV10 itself. The path is the lowest over all those hops, which may be joined through copies by symmetry. Hops that looked far lower than the highest weren't climbed. No path was tried on which the atom stays behind in place of one of the sheet's, so a lower route may exist.", "lab_check": "The barriers are unchecked, as we found no measured one for a metal's passage through a known opening. Against related measurements, mostly on supported sheets or bulk crystals, r²SCAN+rVV10 missed two of our marks. Taking a top under the free atom's energy plus 0.3 eV as passable, it gave 4 of 5 reported outcomes (3 of them inferred with DFT's help), but not the only one that was blocked, Au at bilayer silica. For K on graphene it gave a binding 46% (0.46 eV) stronger, and a height just over 7% lower, than those on graphite, against marks of 25% and 7%. It met our marks on 6 bond lengths in graphene's holes (1.2% off on average; 4 are EXAFS fits of N-doped carbon powders) and on adatoms' sites and magnetism (5 of 6 right, but not Co's site).", "known_errors": "The search can miss a lower path or minimum. A second one, with other random starts and twice the effort, moved 5 of 58 random cases' barriers by over 0.1 eV: one down by 0.4 eV (53%), and four up by 8 to 14%. Another learned potential led DFT to a barrier over 0.1 eV lower in 2 of 27 (by 4 to 5%), and to such a deeper minimum in 1 of 28 (by 7% of its binding). Cells about twice as large moved 10 barriers by 0.05 eV on average (1.5% of their mean, but 45% of the smallest), and their binding energies by up to 7%, though the cases that depend most on the k-mesh weren't among them. In 4 cases VASP, on the same structures, differed by up to 0.02 eV in the barrier (at most 8%) and up to 0.13 eV in the binding energy (29% of that one).", "definitions": "A minimum counts if the guest has pulled none of the sheet's atoms from its place and lies within 3.2 Å of the defect's axis, or else only where no other was found. A landing is the lowest such one that an atom dropped from that side relaxed into, which can lie within the sheet, or at which the proposed paths stopped at over 2.1 Å from the middle on that side, if the way from there has the same top. A barrier is the path's top over that landing, so it leaves out the energy to get away again afterwards. The binding energy is the free atom's and the empty sheet's, less that of the deepest minimum that counts, which needn't lie on the path. A height is over the sheet's middle plane, as that lies about the atom. The solid metal is fcc Rh.", "empty_sheet": {"cell": "Mo27S53", "unstrained_lattice_constant_A": 3.172, "faces_are_alike": false, "widest_straight_channel_radius_to_the_nuclei_A": 1.76, "cell_moment_muB": {"r²SCAN+rVV10": 0.0, "HSE06+rVV10": 0.0, "rev-vdW-DF2": 0.0, "RPBE": 0.0}, "highest_filled_and_lowest_empty_level_from_the_upper_vacuum_eV": {"r²SCAN+rVV10": [-6.08, -4.83], "HSE06+rVV10": [-6.37, -4.65]}, "about": "This is the lowest form that was found from starts near the plain cut. One whose atoms have hopped to other sites could be lower.", "largest_move_as_the_opening_relaxed_A": 0.1}, "free_atom_moment_muB": {"r²SCAN+rVV10": 3.0, "HSE06+rVV10": 3.0, "rev-vdW-DF2": 3.0, "RPBE": 3.0}, "energies": {"barrier_from_above_eV": {"r²SCAN+rVV10": 4.95, "HSE06+rVV10": 5.01, "rev-vdW-DF2": 4.75, "RPBE": 4.99}, "barrier_from_below_eV": {"r²SCAN+rVV10": 3.27, "HSE06+rVV10": 3.18, "rev-vdW-DF2": 3.12, "RPBE": 3.52}, "binding_energy_eV": {"r²SCAN+rVV10": 4.72, "HSE06+rVV10": 4.53, "rev-vdW-DF2": 4.97, "RPBE": 3.88}, "top_over_the_free_atom_eV": {"r²SCAN+rVV10": 0.23, "HSE06+rVV10": 0.48, "rev-vdW-DF2": -0.22, "RPBE": 1.11}, "deepest_minimum_over_the_solid_metal_eV": {"r²SCAN+rVV10": 1.06}, "top_over_the_solid_metal_eV": {"r²SCAN+rVV10": 6.01}, "deepest_minimum_over_an_adatom_on_the_perfect_sheet_eV": {"r²SCAN+rVV10": -1.74, "HSE06+rVV10": -1.89, "rev-vdW-DF2": -1.68, "RPBE": -1.53}, "top_over_an_adatom_on_the_perfect_sheet_eV": {"r²SCAN+rVV10": 3.21, "HSE06+rVV10": 3.12, "rev-vdW-DF2": 3.06, "RPBE": 3.46}}, "agreement": {"barrier_from_above": "The 4 functionals span 0.26 eV (5% of r²SCAN+rVV10's value), and agree on the sign.", "binding_energy": "The 4 functionals span 1.09 eV (23% of r²SCAN+rVV10's value), and agree on the sign.", "top_over_the_free_atom": "The 4 functionals span 1.33 eV (578% of r²SCAN+rVV10's value), and differ in sign."}, "rates": {"about": "log₁₀ of the passages a second of an atom at the upper landing, by Arrhenius's law with an assumed, and not calculated, attempt frequency of 10¹³ per second. It leaves out getting away on the far side, and the atom's leaving by easier ways.", "at_100_C": {"r²SCAN+rVV10": -53.9, "HSE06+rVV10": -54.7, "rev-vdW-DF2": -51.2, "RPBE": -54.4, "spread_in_decades": 3.5}, "at_400_C": {"r²SCAN+rVV10": -24.1, "HSE06+rVV10": -24.5, "rev-vdW-DF2": -22.6, "RPBE": -24.4, "spread_in_decades": 1.9}}, "landing_from_above": {"height_A": 1.87, "nearest_neighbours_A": {"Mo": [2.55, 2.65, 2.65]}, "guest_hirshfeld_moment_muB": 0.83, "guest_bader_charge_e": -0.08, "largest_move_of_a_sheet_atom_A": 0.06, "cell_moment_muB": {"r²SCAN+rVV10": 1.0, "HSE06+rVV10": 1.0, "rev-vdW-DF2": 1.0, "RPBE": 1.0}, "highest_filled_and_lowest_empty_level_from_the_upper_vacuum_eV": {"r²SCAN+rVV10": [-5.7, -5.1], "HSE06+rVV10": [-6.27, -4.41]}}, "landing_from_below": {"height_A": -2.72, "nearest_neighbours_A": {"S": [2.24, 2.24, 2.29], "Mo": [2.7]}, "guest_hirshfeld_moment_muB": 0.73, "guest_bader_charge_e": 0.3, "largest_move_of_a_sheet_atom_A": 0.2, "cell_moment_muB": {"r²SCAN+rVV10": 1.0, "HSE06+rVV10": 1.0, "rev-vdW-DF2": 1.0, "RPBE": 1.0}, "highest_filled_and_lowest_empty_level_from_the_upper_vacuum_eV": {"r²SCAN+rVV10": [-5.71, -5.24], "HSE06+rVV10": [-6.0, -4.8]}}, "top_of_the_path": {"height_A": -0.04, "nearest_neighbours_A": {"Mo": [2.24, 2.43, 2.55], "S": [2.3]}, "guest_hirshfeld_moment_muB": 0.31, "guest_bader_charge_e": -0.22, "sheet_bonds_opened": ["Mo–S from 2.37 to 4.26 Å"], "sheet_bonds_made": ["Mo–S from 4.06 to 2.70 Å"], "largest_move_of_a_sheet_atom_A": 1.35, "cell_moment_muB": {"r²SCAN+rVV10": 1.0, "HSE06+rVV10": 1.0, "rev-vdW-DF2": 1.0, "RPBE": 1.0}, "highest_filled_and_lowest_empty_level_from_the_upper_vacuum_eV": {"r²SCAN+rVV10": [-5.52, -5.13], "HSE06+rVV10": [-5.81, -5.0]}, "energy_of_bending_the_sheet_alone_eV": 5.83}, "path": {"about": "From above to below, in r²SCAN+rVV10, without the finer mesh. Energies count from the landing from above, and the images' include the smearing's entropy.", "steps": [{"minimum_eV": 0.0, "height_A": 1.87, "nearest_neighbours_A": {"Mo": [2.55, 2.65, 2.65]}}, {"hop": "climbed", "top_eV": 4.89, "images_height_A": [1.87, 1.39, 0.71, -0.04, -0.73, -1.52, -1.88, -2.15, -2.72], "images_eV": [0.0, 1.1, 3.79, 4.89, 4.07, 4.23, 3.46, 3.21, 1.67], "images_cell_moment_muB": [1.0, 1.0, 1.0, 1.0, 1.0, 1.0, 1.0, 1.0, 1.0], "its_dips_relaxed": [{"minimum_eV": 4.05, "height_A": -0.67, "nearest_neighbours_A": {"Mo": [2.22, 2.72, 2.79], "S": [2.32, 2.35, 2.38]}}]}, {"minimum_eV": 1.67, "height_A": -2.72, "nearest_neighbours_A": {"S": [2.24, 2.24, 2.29], "Mo": [2.7]}}], "crosses_this_far_from_the_axis_A": 0.8}, "structures": {"about": "Cartesian positions in Å, from r²SCAN+rVV10, of the guest and of 24 of the sheet's atoms about its way.", "cell": [[14.276, 8.242, 0.0], [-14.276, 8.242, 0.0], [0.0, 0.0, 17.0]], "empty": ["Mo 3.14 -1.81 -0.03", "Mo 1.53 0.89 -0.08", "S 3.08 0.00 1.52", "S 3.16 0.02 -1.60", "Mo 4.74 0.92 0.00", "Mo -1.53 0.89 -0.08", "S 0.00 0.00 -1.65", "Mo -3.16 3.65 0.00", "S -1.54 2.67 1.52", "S -1.60 2.73 -1.60", "Mo 0.00 3.63 -0.03", "S 1.54 2.66 1.52", "S 1.60 2.73 -1.60", "Mo 3.16 3.65 0.00", "Mo -1.58 -4.56 0.00", "Mo -3.14 -1.81 -0.03", "S -1.54 -2.66 1.52", "S -1.56 -2.75 -1.60", "Mo 1.58 -4.56 0.00", "Mo 0.00 -1.77 -0.08", "S 1.54 -2.66 1.52", "S 1.56 -2.75 -1.60", "S -3.08 0.00 1.52", "S -3.16 0.02 -1.60"], "landing_from_above": ["Rh 0.08 0.04 1.80", "Mo 3.17 -1.84 -0.04", "Mo 1.56 0.90 -0.10", "S 3.08 -0.03 1.51", "S 3.19 0.00 -1.60", "Mo 4.74 0.91 0.00", "Mo -1.57 0.93 -0.08", "S -0.01 -0.01 -1.63", "Mo -3.17 3.66 -0.01", "S -1.55 2.70 1.52", "S -1.60 2.77 -1.61", "Mo -0.01 3.66 -0.04", "S 1.52 2.68 1.51", "S 1.59 2.77 -1.60", "Mo 3.16 3.65 0.01", "Mo -1.58 -4.56 0.01", "Mo -3.15 -1.82 -0.01", "S -1.53 -2.67 1.53", "S -1.59 -2.76 -1.59", "Mo 1.59 -4.58 0.00", "Mo 0.02 -1.83 -0.08", "S 1.56 -2.70 1.52", "S 1.60 -2.77 -1.61", "S -3.08 0.01 1.53", "S -3.18 0.01 -1.59"], "landing_from_below": ["Rh 1.68 0.97 -2.84", "Mo 3.15 -1.85 -0.04", "Mo 1.54 0.89 -0.15", "S 3.05 0.00 1.46", "S 3.28 -0.10 -1.70", "Mo 4.74 0.91 -0.03", "Mo -1.53 0.93 -0.10", "S -0.03 -0.02 -1.70", "Mo -3.17 3.65 0.01", "S -1.54 2.67 1.52", "S -1.62 2.76 -1.61", "Mo -0.03 3.65 -0.05", "S 1.52 2.64 1.46", "S 1.56 2.89 -1.70", "Mo 3.16 3.65 -0.03", "Mo -1.58 -4.56 0.01", "Mo -3.13 -1.81 -0.04", "S -1.52 -2.66 1.51", "S -1.56 -2.77 -1.59", "Mo 1.58 -4.57 0.01", "Mo 0.04 -1.79 -0.10", "S 1.54 -2.67 1.52", "S 1.58 -2.79 -1.60", "S -3.06 0.01 1.51", "S -3.17 0.03 -1.59"], "top_of_the_path": ["Rh 0.72 0.30 -0.02", "Mo 3.18 -1.85 0.08", "Mo 2.48 1.47 0.68", "S 3.52 -0.24 1.87", "S 3.20 0.07 -1.29", "Mo 4.98 0.75 0.15", "Mo -1.76 0.85 -0.33", "S -0.37 -0.21 -1.98", "Mo -3.15 3.62 -0.07", "S -1.58 2.57 1.44", "S -1.53 2.80 -1.65", "Mo 0.00 3.69 0.08", "S 1.55 3.18 1.92", "S 1.70 2.76 -1.29", "Mo 3.15 3.97 0.17", "Mo -1.65 -4.63 -0.07", "Mo -3.24 -1.89 -0.14", "S -1.64 -2.73 1.43", "S -1.74 -2.91 -1.74", "Mo 1.55 -4.56 -0.05", "Mo -0.18 -1.95 -0.25", "S 1.43 -2.68 1.46", "S 1.61 -2.74 -1.64", "S -3.14 -0.04 1.38", "S -3.38 -0.07 -1.76"]}, "run_times": ["relaxation with r²SCAN+rVV10 in our DFT code (3 atoms): 6 s on 8 vCPUs (AMD EPYC).", "starting structures, relaxed by the learned potential PET-MAD-S 1.6 (80 atoms): 50 s on 4 vCPUs (AMD EPYC).", "r²SCAN+rVV10 relaxations in our DFT code, with searches for lower electronic states, 20 runs (80 to 81 atoms): 90 to 488 s each on 16 vCPUs (AMD EPYC).", "a search for resting places and paths, by the learned potential PET-MAD-S 1.6 (81 atoms): 1,184 s on 8 vCPUs (AMD EPYC).", "r²SCAN+rVV10 climbing elastic band in our DFT code, with a search for lower electronic states at its top, 2 runs (81 atoms): 1,804 to 3,418 s each on 16 vCPUs (AMD EPYC).", "single points in our DFT code, with searches for lower electronic states, by r²SCAN+rVV10, rev-vdW-DF2, RPBE, 5 runs (1 to 81 atoms): 60 to 1,495 s each on 16 vCPUs (AMD EPYC).", "HSE06+rVV10 single point in our DFT code, started from r²SCAN+rVV10's, with searches for lower electronic states, 5 runs (1 to 81 atoms): 14 to 54 s each on one H200.", "single points in our DFT code, with searches for lower electronic states, by r²SCAN+rVV10 (80 atoms): 268 s on 16 vCPUs (AMD EPYC).", "r²SCAN+rVV10 relaxation of the solid metal in our DFT code (1 atoms): 10 s on 8 vCPUs (AMD EPYC)."]}